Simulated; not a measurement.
{"formula": "Ti3Pt2Zn", "space_group": "Pmma", "property": "electric field gradients and quadrupole couplings", "method": {"name": "r²SCAN", "program": "dft", "known_error": "These runs use the DFT code's usual PAW data, as the ground state did."}, "notes": ["The gradients are for atoms at rest. Vzz is the tensor's principal value of largest size. A coupling is the size of eQVzz/h, for the isotope's tabulated quadrupole moment Q (Stone, IAEA, INDC(NDS)-0833, 2021). A site's number counts its element's sites in the structure's order.", "Spin–orbit coupling is left out, which can move the gradients at and beside Pt. In our tests it moved some heavy elements' by next to nothing, and Bi's in Bi₂Se₃ by over half.", "We haven't compared a gradient at Pt with measurement, so the known error doesn't cover it.", "The gradients are those of the magnetic state, whose order, uneven filling of the orbitals or slight distortion can give a site a gradient or an asymmetry that the structure's symmetry forbids. Where it makes a site's atoms differ, the largest is given. An NQR line leaves out the hyperfine field of that order, which would split it.", "The remaining notes are on the crystal's structure and ground state.", "r²SCAN can give a metal moments that are too large, or that the real one lacks, and can choose the wrong order."], "caution": "Some of these results are doubtful; see the notes after them.", "structure": {"cell": {"a": 13.623, "b": 2.83, "c": 4.783}, "sites": [["Ti", "2e", 0.25, 0, 0.0246], ["Ti", "4i", 0.08, 0, 0.6688], ["Pt", "4j", 0.0882, 0.5, 0.167], ["Zn", "2f", 0.25, 0.5, 0.5196]], "relaxed_in": "r²SCAN", "starting_structure": "a calculated one, made by putting other elements into a structure from the Materials Project or the Crystallography Open Database and relaxing it with the learned potential PET-OMat"}, "values": {"sites": {"Ti1": {"Vzz_1e21_V_per_m2": 3.69, "asymmetry": 0.43, "isotope": "49Ti", "quadrupole_coupling_size_MHz": 22.0, "highest_NQR_line_MHz": 4.63}, "Ti2": {"Vzz_1e21_V_per_m2": 1.89, "asymmetry": 0.42, "isotope": "49Ti", "quadrupole_coupling_size_MHz": 11.3, "highest_NQR_line_MHz": 2.38}, "Pt": {"Vzz_1e21_V_per_m2": -13.2, "asymmetry": 0.27, "Vzz_axis": "at 45° to its shortest bond (to Ti)"}, "Zn": {"Vzz_1e21_V_per_m2": -1.64, "asymmetry": 0.7, "isotope": "67Zn", "quadrupole_coupling_size_MHz": 4.83, "highest_NQR_line_MHz": 1.34}}}, "ground_state": {"method": "r²SCAN", "program": "dft", "energy_above_hull_meV_per_atom": 42, "magnetic_order": "antiferromagnetic"}, "notes_on_the_results": {"notes": ["By Löwdin's projections in the DFT code, Pt's d orbitals hold 8.91 electrons, and dxy + dx²−y² − (dxz + dyz)/2 − dz² is 0.00, with z along the axis of Vzz. These counts move charge from anions to cations, so they compare only between sites with like neighbours, and to about 0.03 electron. A positive imbalance makes Vzz more positive, but uneven p orbitals, which aren't counted, often outweigh it.", "The gradient at Pt is what is left of large parts that cancel.", "At Ti1, Ti2 and Zn, a coarser mesh of k-points may change the gradient by up to a quarter, or by 0.04 × 10²¹ V/m² where it is small."]}, "run_times": {"this_property": ["r²SCAN single point with electric field gradients (24 atoms, 510 k-points, spin-polarised): 2.1 min on 16 vCPUs (Intel Xeon).", "r²SCAN single point with electric field gradients on a coarser k-mesh as a check (24 atoms, 252 k-points, spin-polarised): 3.7 min on 16 vCPUs (Intel Xeon).", "r²SCAN single point (24 atoms, 252 k-points, spin-polarised): 88 s on 16 vCPUs (AMD EPYC).", "Together these used 1.9 vCPU-hours."]}}